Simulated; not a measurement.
{"formula": "Ta4VMo3", "space_group": "Pmmm", "property": "magnetic ground state among collinear orders", "method": {"name": "r²SCAN", "program": "dft", "known_error": "On metals of V to Ni other than oxides and halides in our tests, it told rightly whether a magnet has a net moment or is an antiferromagnet in 82 of 96, made strong magnets' net moments 14% too large on average, and gave moments to 13 of 22 that have no magnetic order. Its competing phases and elements may have used any of our builds. Put on one zero, their energies agreed within 0.13 meV per atom in nine of ten, but about one magnetic run in fifty ended in another state."}, "notes": ["The moments are spins alone, and a site's is that within a sphere whose radius is about 0.4 of its atom's shortest bond.", "A label such as Mo2 counts that element's sites, in the structure's order.", "The values with spin–orbit coupling rest on a further run, with no atom moved and the spins started along c. All the others leave it out.", "Plain r²SCAN's moments in the antiferromagnetic metals that we tested were about right where the measured ones are large, but 1 to 2 μB too high where those are about 2 μB or less. Plain r²SCAN also gives moments, small or large, to many metals that have no magnetic order."], "caution": "Some of these results are doubtful; see the notes after them.", "values": {"magnetic_order": "antiferromagnetic", "kind_of_order_is_decided_in_this_method": true, "net_moment_μB_per_formula_unit": 0.0, "site_moments_μB": {"V": [1.51, -1.51], "Mo2": [0.03, -0.03]}, "with_spin_orbit": {"sizes_of_spin_moments_μB": {"V": 1.48}}, "without_it_on_the_same_k_points": {"sizes_of_spin_moments_μB": {"V": 1.48}}, "list_of_orders": [{"order": "the ground state's order (spins opposed in all of the V–V pairs at 3.20 Å and none at 4.53 Å)", "energy_meV_per_magnetic_atom": -76}, {"order": "parallel spins", "energy_meV_per_magnetic_atom": -73}, {"order": "spins opposed in none of the V–V pairs at 3.20 Å and all at 4.53 Å", "energy_meV_per_magnetic_atom": -66}, {"order": "spins opposed in all of the V–V pairs at 3.20 Å and all at 4.53 Å", "energy_meV_per_magnetic_atom": -59}, {"order": "no moments", "energy_meV_per_magnetic_atom": 0}]}, "structure": {"cell": {"a": 3.215, "b": 4.534, "c": 9.091}, "sites": [["Ta", "1a", 0, 0, 0], ["Ta", "1c", 0, 0, 0.5], ["Ta", "2r", 0, 0.5, 0.2514], ["V", "1f", 0.5, 0.5, 0], ["Mo", "1h", 0.5, 0.5, 0.5], ["Mo", "2s", 0.5, 0, 0.2455]], "relaxed_in": "r²SCAN", "starting_structure": "a calculated one from the Alexandria database"}, "ground_state": {"method": "r²SCAN", "program": "dft", "energy_above_hull_meV_per_atom": 29}, "notes_on_the_results": {"notes": ["By their coarse meshes of k-points, the list's energies can be several meV off.", "Spins are opposed in all of the V–V pairs at 3.21 Å and in none at 4.53 Å. The spins form alternating (100) layers, 3.2 Å apart.", "This is the lowest state found from 14 collinear starts. The list's distances and energies, per V, are from rougher runs with fewer k-points, on the structure relaxed from parallel spins. With the two compared states relaxed and with the full k-points, this state lies 15.9 meV per V below parallel spins.", "By our own fit to the orders' energies, the couplings compete. So a non-collinear order, which this search leaves out, may be lower."]}}